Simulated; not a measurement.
{"formula": "Tm2NpN4", "space_group": "Pbam", "property": "band gap", "method": {"name": "HSE06, without phonons or spin–orbit coupling", "program": "our DFT code", "known_error": "We have no test on such magnets, and in our tests on four magnetic dioxides of actinides HSE06 missed the measured gap by 0.3 eV on average."}, "notes": ["Whether the gap is direct is judged in the zone of the magnetic cell, which is twice as large as the crystal's primitive cell and folds its bands.", "Real 4f levels can lie within the gap, and absorb light below it.", "Spin–orbit coupling, which is left out, splits a partly filled f shell, and may change this gap markedly.", "The remaining notes are on the crystal's structure and ground state.", "Tm is calculated as trivalent, with its 4f electrons held in the core, so their moment and levels are left out. Its PAW file is pslibrary's, regenerated with an added f projector that was set by agreement with VASP.", "Tm's empty 4f level may really lie below the conduction band, and narrow the gap.", "A partly filled 5f shell has several states in r²SCAN, and a calculation can end in one that is up to 0.1 eV per atom above the lowest, with another gap and another ranking of the magnetic orders.", "The ground state's moments on neptunium are the spins alone, without the orbital moments that spin–orbit coupling brings. The real moments on neptunium, and their order, may be quite different, or they may vanish.", "r²SCAN puts the filled 5f levels of neptunium too high and the empty ones too low, so the real gap may be much wider than r²SCAN's.", "The ground state's values with spin–orbit coupling are our DFT code's without it, plus the changes that VASP finds in r²SCAN, since our DFT code can't add it with our PAW files that hold 4f electrons in the core.", "r²SCAN can choose the wrong magnetic order, or give one to a crystal that really has none."], "caution": "The crystal's structure or ground state is in some doubt; see the notes after the results.", "structure": {"cell": {"a": 5.704, "b": 9.46, "c": 3.483}, "sites": [["Tm", "4g", 0.0687, 0.3218, 0], ["Np", "2b", 0, 0, 0.5], ["N", "4g", 0.2352, 0.0464, 0], ["N", "4h", 0.142, 0.8038, 0.5]], "relaxed_in": "r²SCAN", "starting_structure": "a calculated one from the Alexandria database"}, "values": {"band_gap_eV": 2.17, "gap_type": "indirect", "least_direct_gap_eV": 2.63, "band_gap_with_spin_orbit_eV": null}, "ground_state": {"method": "r²SCAN", "program": "our DFT code", "energy_above_hull_meV_per_atom": 0, "band_gap_eV": 1.01, "band_gap_with_spin_orbit_eV": 0.78, "magnetic_order_without_4f_moments": "antiferromagnetic"}, "notes_on_the_results": {"notes": ["HSE06 with spin–orbit coupling isn't set up here for magnets. The change that the coupling makes in VASP's r²SCAN would leave a gap of 1.94 eV, but what it does to this partly filled shell there needn't hold in HSE06.", "The remaining notes are on the crystal's structure and ground state.", "The ground state's band edges weren't searched for again with spin–orbit coupling, so its gap with that may be too wide."]}, "run_times": {"this_property": ["Our DFT code, HSE06 single point with band energies, 2 runs (28 atoms, 24 k-points, bands at 5 k-points, spin-polarised): 12 min each on 16 vCPUs (Intel Xeon).", "Our DFT code, PBEsol+U single point, 2 runs (28 atoms, 8 k-points, spin-polarised): 28 to 29 s each on 4 vCPUs (Intel Xeon).", "Our DFT code, PBEsol+U search for the lowest filling of the orbitals (28 atoms, 8 k-points, spin-polarised, light settings): 49 s on 4 vCPUs (Intel Xeon).", "Together these used 6.7 vCPU-hours."]}}